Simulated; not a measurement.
{"step": "Al(CH3)2Cl* → Al(CH3)2* + Cl*", "covered_by": "Br*, 10 in the cell, or 7.3 a nm²", "face": "γ-TiAl(110)", "about": "Part of a network of reactions for the thermal atomic layer deposition of TiAl on itself. The slab was cut from the crystal at rev-vdW-DF2's lattice (a = 2.808, c = 4.064 Å), and is 8.4 Å thick, with its lowest 57% of atoms held and Al outermost. Its indices are those of the usual four-atom cell, whose a is √2 times that one. In rev-vdW-DF2 it had the lowest surface energy, by only 1 to 3%, of 8 endings of 5 low-index faces that aren't polar, each in its smallest cell, at chemical potentials midway between those of the film's equilibria with its two neighbouring solids. In rev-vdW-DF2's tests of this slab with Cl, CO and an adatom, a finer k-mesh than the energies' moved an energy of adsorption by up to 0.02 eV (1.3%), a wider cell (where the site was the same) by 0.02 eV (1.4%), and more held layers by 0.09 eV (6.0%), where the percentages are of those energies' mean size. The film is taken to be this form of the crystal, though it may grow in another, or be amorphous. The clean slab has no moment in rev-vdW-DF2, but r²SCAN+rVV10 has a magnetic state that is 5 meV an atom lower, which isn't used.", "method": "Plane-wave PAW DFT in our DFT code. rev-vdW-DF2 made the structures and vibrations, from starts that learned potentials proposed, and r²SCAN+rVV10, optB88-vdW and RPBE are single points on those structures. optB88-vdW is close kin to rev-vdW-DF2, so their agreement shows little. RPBE has no dispersion, so it binds large fragments too weakly, to the slab and to each other. A star marks what is adsorbed. Energies are electronic, with no zero-point energy unless they say so. PET-MAD ran with D3 dispersion. The slab is Al48Ti36, with its lowest 48 atoms held, in a cell of 1.37 nm² by 27.5 Å, with a dipole correction. Its k-mesh is 2×2 shifted for structures and 3×3 for energies, which are extrapolated from a Gaussian smearing of 0.2 eV. Each energy had a search for lower electronic states. rev-vdW-DF2's also tested for a magnet, and the other methods have spin only where it found one. In a bond or a structure the slab's atoms are marked (s) and the layer's (l), and z is from the slab's highest atom under the layer alone. Atoms count as bonded within 1.22 times the sum of their covalent radii plus 0.1 Å, and hollows of different stacking aren't told apart. Wavenumbers are with the slab held still, so by the reduced mass the stretch of a bond to one of its atoms is too low, by up to about half where that atom is much the lighter. The layer is held still too, so the stretch of a heavy atom's bond to one of its light atoms can be several times too low. The layer's copies are spectators, and whatever the equation names is added to them. Every structure has that same count, which stay whole on the slab but are arranged anew, and its energy is taken against the layer alone, as its own search arranged it, which needn't be the lowest way. What is added can squeeze the spectators into the rest of a small cell, which can cost more than on a wide face at this coverage. Only a metal atom that is added, bare or in a complex, may bond to spectators, and not if one of its ligands is their like. Any other bond to one counts as another species, and so as another step. Whether such a layer would form, or last at a process's temperature, isn't tested here. Each reactant and product is at its lowest found, in a cell of its own with the whole layer. But Al(CH3)2Cl* was sought by landing the free molecule, so a lower form may lie behind a barrier. A path may pass through such a form, and the values still count from the given one.", "the_layer_alone_in_rev-vdW-DF2": {"copies_by_their_bonds": {"Br to 2 Al": 4, "Br to 1 Al": 3, "Br to 1 Al and 2 Ti": 2, "Br to 1 Al and 1 Ti": 1}, "it_rebuilds_the_face": "It moves atoms of the slab by up to about 1.3 Å."}, "search": "The learned potential PET-MAD began 18 scans and 40 guesses with the bonds half made, tried tops in 64 further arrangements of the spectators, and refined the lowest. DFT tried 2 of its lowest paths, and a lower one may exist. Moves between sites, of the spectators too, are taken to be faster than the step.", "known_errors": ["Against 15 barriers of small molecules on Ru, Rh, Ir and NiAl, derived from measurements (three are those of functionals that match molecular beams, one of them RPBE), the mean absolute error was 0.41 eV (46% of the mean size) in rev-vdW-DF2, 0.50 (55%) in r²SCAN+rVV10, 0.35 (39%) in optB88-vdW and 0.16 (18%) in RPBE. On average rev-vdW-DF2 put the 7 from the gas 0.56 eV (77%) too low, the 5 splittings on the surface 0.29 eV (31%) too low and the 3 recombinations 0.28 eV (22%) too high. In rev-vdW-DF2, 29 differences between them of over 0.2 eV (0.87 on average) were 58% off, and 86% had the right sign. So rev-vdW-DF2 missed our pass mark (0.2 eV and 25%, with differences under 50% off and 85% right in sign). RPBE met it. Trends between faces are barely tested. No measured case had a halogen, a precursor or a large ligand, or was on Mo or a silicide.", "In all 26 whole reactions that were checked against tabulated enthalpies (of metal halides, carbonyls and RuO₄), all four methods put the way from the gaseous precursor to the film too far uphill, by a mean 1.6 to 1.9 eV a molecule (47% to 57% of the mean size). Their spread doesn't show this error, and how it's shared among the steps is unknown.", "That check is of clean faces. Among spectators only two values were checked, water's binding among O on Ru and CO's barrier to burning among O on Rh (with 0.44 of a layer, against the measured 0.5), and the mean absolute error was 0.18 eV (20% of the mean size) in rev-vdW-DF2, 0.33 (37%) in r²SCAN+rVV10, 0.18 (21%) in optB88-vdW and 0.27 (30%) in RPBE. These are too few for a pass.", "A lower arrangement may exist. A fragment that is no step's reactant has seldom had such a start.", "Of 161 random states and tops on covered faces, a search twice as long from another seed found one lower by over 0.1 eV for 29 (18%), by 1.12 eV at most, and only a higher one for 25. It found one for 1 of the 2 that had none.", "In 14 random cases with no spin in the narrower cells, VASP's r²SCAN+rVV10 gave the saddles' heights over their two ends within 0.008 eV of this program's on average (1.0% of their mean size), and 0.04 eV at worst."], "outcome": "The top is a saddle that was converged on DFT's forces, with a negative curvature along its mode. DFT relaxations from its two sides gave the structures before and after it. Those could stop at 0.05 eV/Å, so either may be a shelf and no true minimum.", "top_above_the_reactants_eV": {"covered": {"rev-vdW-DF2": 0.55, "r²SCAN+rVV10": 0.57, "optB88-vdW": 0.55, "RPBE": 0.56, "range": "0.02 eV, 4% of their mean size (0.02 eV without RPBE)"}, "clean": {"rev-vdW-DF2": 0.2, "r²SCAN+rVV10": 0.25, "optB88-vdW": 0.21, "RPBE": 0.21}}, "top_above_the_free_molecule_eV": {"covered": {"r²SCAN+rVV10": -0.68, "optB88-vdW": -0.78, "RPBE": 0.35, "signs": "differ, but only by RPBE's"}, "clean": {"rev-vdW-DF2": -1.11, "r²SCAN+rVV10": -1.24, "optB88-vdW": -1.08, "RPBE": -0.29}}, "rise_of_the_top_from_the_clean_face_eV": {"r²SCAN+rVV10": 0.56, "optB88-vdW": 0.31, "RPBE": 0.64, "signs": "agree"}, "rates": {"about": "By transition-state theory, at kT/h over the highest in free energy of the top and the two sides, with no tunnelling, diffusion or count of equivalent paths. Where two fragments meet, a constant is per site, and is to be multiplied by both coverages. The adsorbate's atoms vibrate harmonically on a rigid slab, with imaginary modes and those under 50 cm⁻¹ raised to that, which understates the entropy of what is loosely bound. They leave out the layer's own vibrations and the entropy of its arrangements. The products apart have no energy here, so no rise to them is counted.", "°C": [200, 300, 400], "forward": {"rev-vdW-DF2_zero_point_change_to_the_top_eV": 0.0, "rev-vdW-DF2_prefactor_over_the_top_at_300_°C_per_s": "1.2e+12", "log10_rate_constant_per_s": {"rev-vdW-DF2": [6.3, 7.3, 8.0], "r²SCAN+rVV10": [6.0, 7.1, 7.8], "optB88-vdW": [6.3, 7.3, 8.0], "RPBE": [6.1, 7.2, 7.9], "range": [0.3, 0.2, 0.2], "range_without_RPBE": [0.3, 0.2, 0.2]}}, "from_the_gas": {"about": "Of an ideal gas that is trapped at every collision, and then either leaves or takes this step, on 15 sites a nm². It assumes a free way to where the path begins, which may be a ready hole in the layer, so the real chance may be orders of magnitude lower.", "collisions_per_site_and_s_at_10_Pa": [8400.0, 7600.0, 7000.0], "log10_chance_per_collision_if_the_way_in_is_free": {"rev-vdW-DF2": [-0.1, -0.5, -1.0], "r²SCAN+rVV10": [0.0, -0.3, -0.8], "optB88-vdW": [0.0, -0.1, -0.3], "RPBE": [-10.0, -9.2, -8.5], "range": [10.0, 9.1, 8.2], "range_without_RPBE": [0.1, 0.4, 0.7]}}}, "in_rev-vdW-DF2": {"apart": {"Al(CH3)2Cl*": "Cl to 1 Al; Al to a spectator's Br", "Al(CH3)2*": "it lies clear of the slab; Al to a spectator's Br (×2)"}, "along_the_path": {"before": {"eV_against_the_top_on_the_structures_mesh": -0.54, "parting_Al1–Cl10_Å": 2.37, "bonded": "Cl to 1 Al; Al to a spectator's Br"}, "top": {"eV_against_the_top_on_the_structures_mesh": 0.0, "parting_Al1–Cl10_Å": 3.0, "bonded": "Cl to 1 Al; Al to a spectator's Br (×2)"}, "after": {"eV_against_the_top_on_the_structures_mesh": -0.41, "parting_Al1–Cl10_Å": 4.06, "bonded": "Cl to 1 Al; Al to a spectator's Br (×2)"}}, "at_the_top": {"bonds_to_the_slab_Å": {"Cl10–Al(s)": [2.2]}, "own_bonds_Å": {"Al1–C2": 1.96, "Al1–C6": 1.95}, "bader_charge_e": -0.01, "bader_charges_e": {"Al1": 2.19, "C2": -0.71, "C6": -0.72, "Cl10": -0.81}, "work_function_eV": {"the_layer_alone": 5.24, "with_it": 5.01}, "wavenumbers_cm-1": "48i 68 77 101 116 123 125 141 151 181 226 284 570 594 609 679 693 731 1172 1179 1391 1395 1398 1407 2925 2932 2996 2998 3042 3044", "to_the_nearest_spectators_Å": ["Al1–Br(l) 2.47", "Al1–Br(l) 2.94", "H9–Br(l) 2.88"], "structure_Å": "Al1 0.00 0.00 3.71; C2 1.50 -0.91 4.58; H3 2.11 -1.52 3.91; H4 1.06 -1.57 5.35; H5 2.16 -0.19 5.09; C6 -1.35 0.85 4.84; H7 -1.01 1.84 5.16; H8 -1.48 0.23 5.74; H9 -2.32 0.97 4.34; Cl10 2.40 0.87 2.13; Al(s) 2.31 1.32 -0.02; Br(l) -0.95 -1.59 2.08; Br(l) -0.73 2.15 1.85; Br(l) -4.32 1.22 2.28"}}, "notes": ["Al(CH3)2Cl* is bound differently on the clean face (Al to 4 Al and 1 Ti; C to 1 Al; Cl to 1 Al), so the two faces' values are of unlike states.", "The two faces' tops are bound in unlike ways, so their difference includes a change of path."], "doubts": ["The barrier to getting through the layer from the gas has no estimate here, and may be what limits this step.", "Some of these results are doubtful; see the notes after them."], "notes_on_the_results": {"doubts": ["Al(CH3)2Cl*, with the layer, moves an atom of the slab by about 1.33 Å, so it doesn't simply lie on the face as that was cut.", "Al(CH3)2*, with the layer, moves an atom of the slab by about 1.31 Å, so it doesn't simply lie on the face as that was cut.", "The top, with the layer, moves an atom of the slab by about 1.34 Å, so it doesn't simply lie on the face as that was cut."]}, "run_times": ["a search for a fragment's layers with the learned potential PET-MAD (104 atoms): 5,865 s on 16 vCPUs (AMD EPYC).", "anneals by molecular dynamics, and relaxations with a learned potential, and not DFT (94 atoms): 144 s on one shared H100.", "relaxations with a learned potential, and not DFT (94 atoms): 2 s on one shared H100.", "rev-vdW-DF2 relaxation of a slab in our DFT code, 5 runs (94 atoms): 86 to 161 s each on 16 vCPUs (AMD EPYC).", "rev-vdW-DF2 single point on a slab in our DFT code, with a search for lower electronic states, 4 runs (94 to 104 atoms): 22 to 1,110 s each on 16 vCPUs (AMD EPYC, Intel Xeon).", "a search for a fragment's poses with the learned potential PET-MAD (94 atoms): 450 s on 16 vCPUs (AMD EPYC).", "a search for a step's saddles with the learned potential PET-MAD, 2 runs (94 to 104 atoms): 926 to 2,437 s each on 16 vCPUs (AMD EPYC, Intel Xeon).", "a search for a fragment's poses among spectators with the learned potential PET-MAD (104 atoms): 1,407 s on 16 vCPUs (AMD EPYC).", "rev-vdW-DF2 search for a saddle and its ends in our DFT code, with the learned potential PET-MAD choosing the steps (104 atoms): 1,385 s on 16 vCPUs (Intel Xeon).", "r²SCAN+rVV10 single point on a slab in our DFT code, with a search for lower electronic states, 2 runs (94 to 104 atoms): 242 to 263 s each on 16 vCPUs (AMD EPYC, Intel Xeon).", "optB88-vdW single point on a slab in our DFT code, with a search for lower electronic states, 2 runs (94 to 104 atoms): 56 to 64 s each on 16 vCPUs (AMD EPYC).", "RPBE single point on a slab in our DFT code, with a search for lower electronic states, 2 runs (94 to 104 atoms): 42 to 77 s each on 16 vCPUs (AMD EPYC, Intel Xeon).", "rev-vdW-DF2 force constants of an adsorbate by finite differences in our DFT code, 2 runs (104 atoms): 2,996 to 2,998 s each on 16 vCPUs (Intel Xeon)."]}